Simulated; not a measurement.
{"formula": "Au5Bi2", "space_group": "C2/m", "property": "Bader charges", "method": {"name": "r²SCAN, with Bader's analysis of the density", "program": "our DFT code", "known_error": "In our tests on over 100 crystals, our DFT code's and VASP's mean charges of an element differed by 0.01 e in the median, and by about 0.3 e at most, in perchlorates, where our DFT code's match a calculation with all the electrons."}, "notes": ["Sites are numbered by element in the order of the structure's list, and are given only where an element's atoms differ by 0.05 e or more.", "A Bader charge is not an oxidation state: in a salt it's usually smaller, and in an alloy it also counts how the atoms share the space.", "Our own script averages the atoms' charges, and gives any maximum of the density on a bond between two like atoms of a non-metal or metalloid to those atoms.", "Electrons between the atoms, as in an electride, count as an atom's unless the density has a maximum there.", "The values leave out spin–orbit coupling."], "values": {"mean_charges_e": {"Au": -0.26, "Bi": 0.65}, "charges_of_unlike_sites_e": {"Au1": -0.2, "Au2": -0.3, "Au3": -0.42, "Au4": -0.19, "Bi1": 0.61, "Bi2": 0.69}, "mean_basin_volumes_Å3": {"Au": 20.7, "Bi": 24.0}}, "structure": {"cell": {"a": 14.231, "b": 5.824, "c": 8.017, "beta": 113.97}, "sites": [["Au", "4g", 0, 0.2419, 0], ["Au", "4i", 0.1341, 0, 0.8666], ["Au", "4i", 0.3493, 0, 0.5513], ["Au", "8j", 0.2111, 0.2477, 0.2016], ["Bi", "4i", 0.1197, 0, 0.4838], ["Bi", "4i", 0.4273, 0, 0.2444]], "relaxed_in": "r²SCAN", "starting_structure": "a calculated one, made by putting other elements into a structure from the Materials Project or the Crystallography Open Database and relaxing it with the learned potential PET-OMat"}, "ground_state": {"method": "r²SCAN", "program": "our DFT code", "energy_above_hull_meV_per_atom": 59, "magnetic_order": "none"}, "run_times": {"this_property": ["Our DFT code, r²SCAN single point with Bader charges (14 atoms, 288 k-points): 30 s on 16 vCPUs (Intel Xeon)."]}}